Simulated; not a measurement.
{"formula": "Ba2SmInSe5", "space_group": "Cmc2_1", "property": "the band gap in LAK, TASK, mTASK or HLE17, semilocal stand-ins for a hybrid", "method": {"name": "a meta-GGA made for gaps, starting from the crystal as relaxed in r²SCAN+rVV10", "program": "VASP 6.6.1", "settings": {"functional": "LAK"}, "run_in": "LAK", "in_general": "Each meta-GGA is self-consistent on the ground state's structure and magnetic order, without spin–orbit coupling. Against measured gaps, our mean signed errors for s–p semiconductors and for insulators over 4.5 eV were: TASK +0.1 and −0.5 eV, mTASK +0.4 and +0.5, LAK −0.2 and −2.4, HLE17 −0.3 and −1.7, and r²SCAN −0.6 and −2.5. All were low for oxides with empty d shells, and TASK averaged −0.7 in oxides and fluorides. VASP gives the levels, and our own scripts find the band edges. Any check in GPAW calls Libxc through a wrapper of our own for LAK and HLE17, and makes some of its PAW files afresh.", "caveats": ["Our PAW files hold the 4f electrons of Sm in the core, as those of a trivalent ion, so its 4f moments and levels are left out unless a method treats that shell by name."]}, "structure": {"cell": {"a": 4.302, "b": 18.905, "c": 13.325}, "sites": [["Ba", "4a", 0, 0.1164, 0], ["Ba", "4a", 0, 0.1312, 0.3675], ["Sm", "4a", 0, 0.211, 0.6646], ["In", "4a", 0, 0.4486, 0.2449], ["Se", "4a", 0, 0.0481, 0.6322], ["Se", "4a", 0, 0.2909, 0.021], ["Se", "4a", 0, 0.3143, 0.3158], ["Se", "4a", 0, 0.3588, 0.6813], ["Se", "4a", 0, 0.4948, 0.9166]], "relaxed_in": "r²SCAN+rVV10", "starting_structure": "a measured one from the Crystallography Open Database"}, "values": {"band_gap_in_LAK_in_eV": 1.88, "excess_of_the_least_direct_gap_over_the_band_gap_in_LAK_in_eV": 0}, "notes_on_the_results": {"notes": ["Band gap in LAK, by VASP, on the structure that r²SCAN+rVV10 gave: 1.88 eV, direct, at Γ.", "Band gap in r²SCAN+rVV10 itself, by our DFT code in the ground state: 1.51 eV, direct, at Γ."]}, "run_times": {"this_calculation": ["VASP, LAK ground state and band-edge search (18 atoms, 20 k-points): 14 min on 16 vCPUs (AMD EPYC)."]}}